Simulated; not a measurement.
{"formula": "Hf2Rh3Pt3", "space_group": "Pmmm", "property": "orbital make-up of the electronic states", "method": {"name": "r²SCAN, with Löwdin's projections of the states", "program": "our DFT code", "known_error": "In our tests on 61 crystals, our DFT code and VASP agreed within 0.05 eV on a centre and 1 point on a share nine times in ten, but another choice of orbitals often changes a share by 10 to 60% of itself, and typically moves a centre by 0.1 eV, or by 0.3 for an early metal's d and 0.7 for a metal's p."}, "notes": ["Our DFT code projects the states on free atoms' orbitals, made orthogonal by Löwdin's method, and our own script averages over energy, so counts and shares are approximate.", "A shell's centre is the mean energy of the middle 80% of its filled states, over all its element's atoms, and its marks are the means around their 10% and 90% points. Its count includes its share of the bonds, so a formally empty shell has one too.", "Energies are from the Fermi level, and states are counted down to −12 eV, or −17 for Hf 5d. A shell may have gaps between its marks, so its centre is a mean and needn't be a level. Weight in a distant band can pull a mark far out, and the centre too.", "Densities of states are of both spins, and are converged to about 5%, except beside narrow peaks and in dips. Those at the Fermi level are averaged over about 0.1 eV, so beside a steep edge they take in its tail.", "The rest of the states lies in shells that aren't named, such as most elements' outer s, or in no orbital, as between the atoms. Most metals' empty p shells aren't projected on, so their neighbours' counts and shares take in part of that weight.", "These states are calculated without spin–orbit coupling, which would split Hf 5d and Pt 5d."], "structure": {"cell": {"a": 3.956, "b": 4.001, "c": 7.82}, "sites": [["Hf", "2q", 0, 0, 0.2452], ["Rh", "1b", 0.5, 0, 0], ["Rh", "1d", 0.5, 0, 0.5], ["Rh", "1e", 0, 0.5, 0], ["Pt", "1g", 0, 0.5, 0.5], ["Pt", "2t", 0.5, 0.5, 0.2484]], "relaxed_in": "r²SCAN", "starting_structure": "a calculated one from the Alexandria database"}, "values": {"filled_shells": {"Hf 5d": {"electrons_per_atom": 2.9, "centre_eV": -3.36, "lower_mark_eV": -5.9, "upper_mark_eV": -0.8}, "Rh 4d": {"electrons_per_atom": 8.3, "centre_eV": -2.63, "lower_mark_eV": -5.1, "upper_mark_eV": -0.8}, "Pt 5d": {"electrons_per_atom": 8.8, "centre_eV": -3.83, "lower_mark_eV": -5.7, "upper_mark_eV": -1.5}}, "states_at_the_fermi_level_per_eV_per_atom": 0.68, "mean_states_per_eV_per_atom_in_ranges_from_the_fermi_level": {"−1.5 to 0 eV": 0.9, "−0.3 to 0 eV": 0.59, "0 to 0.3 eV": 0.73, "0 to 1.5 eV": 0.25}, "shares_at_the_fermi_level_percent": {"Rh 4d": 55, "Pt 5d": 32, "Hf 5d": 6, "the rest": 8}, "states_at_the_fermi_level_per_eV_per_atom_of_its_element": {"Hf 5d": 0.15, "Rh 4d": 1.0, "Pt 5d": 0.58}}, "ground_state": {"method": "r²SCAN", "program": "our DFT code", "energy_above_hull_meV_per_atom": 0, "magnetic_order": "none"}, "notes_on_the_results": {"notes": ["Within 1.5 eV of the Fermi level the density of states, per eV and atom and averaged over about 0.1 eV, is highest (1.40) at the lower end of that range. Within 1.5 eV of the Fermi level it is lowest (0.034) at +1.05 eV."]}, "run_times": {"this_property": ["Our DFT code, r²SCAN single point with density of states (8 atoms, 405 k-points, 2,448-point k-mesh for the density of states): 28 s on 16 vCPUs (AMD EPYC)."]}}